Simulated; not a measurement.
{"formula": "ZrFe3Ge2", "space_group": "P6_3/mmc", "property": "magnetocrystalline anisotropy and orbital moments", "method": {"name": "r²SCAN with spin–orbit coupling, in the projected form, by second variation, summed by tetrahedra", "program": "dft", "known_error": "On 20 ferromagnetic metals in our tests, given their measured structures and orders, it had the measured easy direction for 16 and the anisotropy constant within a factor of two for 10, but another order can reverse its sign. r²SCAN has no unique form for spins that can tilt. On 60 random magnets with small cells, in the DFT code but with smearing, older PAW data and coarser k-meshes, the spin–orbit part in its multicollinear form, which we trust less, differed from the projected form's by a median of 21%, and had the other sign for 6. In the projected form, second variation came within 10% of self-consistent runs for 56 of the 58 of those that had both."}, "notes": ["In the calculated order, spins are parallel out to 4.00 Å, and opposed in all of the Fe2–Fe2 pairs at 4.41 Å and in none of the Fe1–Fe2 pairs at 4.72 Å. An element's sites are numbered as they come in the structure. The real crystal's pattern can be another.", "Spin–orbit coupling is added to the collinear state by second variation. In r²SCAN the spin moments within atomic spheres are Fe1 ±2.82, Fe2 ±2.28, Ge ±0.04 μB.", "The anisotropy is for 0 K, and includes the dipolar energy. We haven't tested the orbital moments against measurements.", "The remaining notes are on the crystal's structure and ground state.", "r²SCAN puts the magnetic metals Cr, Fe and Co too low in energy beside many of their compounds, so one that has been made can seem unstable, most of all where that element is among its competing phases.", "r²SCAN can give a metal moments that are too large, or that the real one lacks, and can choose the wrong order."], "values": {"anisotropy_constant_MJ_per_m3": 0.12, "anisotropy_energy_meV_per_magnetic_atom": 0.022, "easy_axis": "c", "direction_is_clear_of_the_k_point_error": true, "orbital_moments_μB": {"spins along c": {"Fe1": 0.048, "Fe2": 0.059}, "spins along a": {"Fe1": 0.049, "Fe2": 0.063}}}, "structure": {"cell": {"a": 4.002, "c": 12.622}, "sites": [["Zr", "2b", 0, 0, 0.25], ["Fe", "2a", 0, 0, 0], ["Fe", "4f", "1/3", "2/3", 0.0753], ["Ge", "4f", "1/3", "2/3", 0.6214]], "relaxed_in": "r²SCAN", "starting_structure": "a calculated one from the Alexandria database"}, "ground_state": {"method": "r²SCAN", "program": "dft", "energy_above_hull_meV_per_atom": 38, "magnetic_order": "antiferromagnetic"}, "notes_on_the_results": {"notes": ["The easy axis is c. Spins at right angles to it, along a, cost 0.0219 meV per magnetic atom more, so K = 0.120 MJ/m³, to within about 0.050 from the k-points and how they are summed.", "In meV per magnetic atom, the energy along a less that along c is made of +0.158 from spin–orbit coupling in second variation with smearing, −0.018 from removing the smearing and −0.118 from the dipolar fields between the atoms (without a sample's shape). Half the change in each element's spin–orbit energy is Zr −0.011, Fe +0.163, Ge +0.001. That splits what two elements cause together equally between them, and would add up to the first part if second order were exact.", "Orbital moments are means over a site's atoms, projected on orthogonalised (Löwdin) atomic orbitals, in second variation, and positive where parallel to the atom's spin.", "The dipolar part is summed over the spin density of the run without spin–orbit coupling. It leaves out each atom's field on itself, taking an atom to be all the points that lie nearest to it.", "In its projected form, r²SCAN sees the spin density only along the direction that is being tested, so a tilt of the spins away from that direction has no exchange field.", "The finest k-mesh has 1,944 points. The directions' energies are summed on it by tetrahedra, which have no smearing but converge more slowly with the k-mesh. The density, the spin and orbital moments and the elements' shares have a Gaussian smearing of 0.1 eV. The PAW data and the cutoff, of 561 eV, are the defaults of the DFT code."]}, "run_times": {"this_property": ["r²SCAN single point (12 atoms, 243 k-points, spin-polarised): 28 s on 4 vCPUs (Intel Xeon).", "NumPy and SciPy, dipolar sum over the spin density: 8 s on 4 vCPUs (Intel Xeon).", "r²SCAN single point with force-theorem magnetic anisotropy, continued from the converged state (12 atoms, 243 k-points, 1,944-point k-mesh for the non-self-consistent bands, spin-polarised): 4.7 min on 4 vCPUs (Intel Xeon).", "Together these used 21 vCPU-minutes."]}}